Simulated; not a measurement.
{"material": "amorphous Ge₁₈Te₇₂Se₁₀", "nominal_atomic_percent": {"Ge": 18.0, "Se": 10.0, "Te": 72.0}, "how_its_cells_were_made": "A learned potential (a NEP) cooled 6 melts of about 100 atoms (starting temperature 1200 K) at 0.7 K/ps, under 0.3 GPa, and another, PET-MAD, annealed them. VASP, in r²SCAN+rVV10 without spin, then relaxed each glass's atoms and volume at 0 K. The melts were cooled under a load, which was chosen to bring six trial glasses near their measured densities. So fast a quench leaves more disorder than a real glass has, and the composition may really crystallise or unmix.", "cells": 5, "density": {"method": "The volume that VASP's r²SCAN+rVV10 gave after the learned potential's quench.", "known_error": "It was about 4% under the measured density in 32 chalcogenide glasses and films.", "g_per_cm3": 5.31}, "thermal_conductivity": {"method": "Calculated by the harmonic theory of Allen and Feldman, in r²SCAN+rVV10 without spin, by our plane-wave PAW DFT code. That relaxed each cell's atoms again at its volume, to 0.003 eV/Å, and found its force constants by perturbation theory, at 300 eV and Γ. They were interpolated to 4×4×4 wavevectors, with the long-ranged forces of the Born charges. Those forces are left out in cell 2, and the levels there are smeared by 0.05 eV. A mode's diffusivity sums its couplings to the others by the heat flux, and we gave that sum's delta function a Gaussian's standard deviation of 0.27 to 0.28 meV, which is four spacings of the lower half of the modes. The modes have Bose–Einstein statistics, and the structure is frozen at every temperature. Anharmonicity, the long free paths of sound waves, any electrons' heat and a film's interfaces are left out.", "known_error": "It usually reads low, and it failed its check on changes. For about 35 chalcogenide glasses and films at room temperature, it gave a median of about 0.75 of the measured value, and 0.6 to 1.15 for eight in ten. Most bulk selenides read about 0.7, as did Ge₂Sb₂Te₅, the best-measured film, while one laboratory's films and two Te-rich glasses mostly read high. It followed the changes among bulk Ge–Ga–Se glasses, but among like tellurides it did worse than assuming none. Other temperatures are unchecked, and many such glasses soften or crystallise below 600 K.", "numerical_tests": "In tests on about ten chalcogenide cells, another k-point moved the value at 300 K by up to 4%, and the recommended 500 eV by about 1% at most. Leaving out the Born charges' forces lowered it by 2 to 6%. VASP's force constants, with our own sum, gave 7% more in one cell. Twice the atoms moved GeSe₂'s by −1 ± 3%.", "at_300_k_w_per_m_k": 0.125, "its_standard_error_over_the_cells": 0.005, "by_cell_at_300_k_w_per_m_k": {"1": 0.115, "2": 0.118, "3": 0.131, "4": 0.141, "5": 0.117}, "thermal_diffusivity_at_300_k_mm2_per_s": 0.109, "by_temperature_w_per_m_k": {"100 K": 0.118, "150 K": 0.122, "200 K": 0.124, "250 K": 0.124, "300 K": 0.125, "400 K": 0.125, "500 K": 0.125, "600 K": 0.125}, "notes_on_the_results": {"cautions": ["Cell 2: Its response to a field was very uneven, or off by over 10% by the program's estimate, so it was run again without the field."]}}, "minimum_thermal_conductivity": {"method": "Cahill and Pohl's formula, for comparison, with the speeds of sound from Voigt's averages of VASP's r²SCAN+rVV10 elastic constants. For those a learned potential proposed how the ions follow a strain.", "known_error": "It reads high. For about 35 chalcogenides, the value at 300 K was a median 1.3 times the measured one, and 1.1 to 2.1 for eight in ten. Such cells' Young's moduli average about 14% under the measured ones, so the speeds are probably a little low.", "longitudinal_and_transverse_speeds_km_per_s": [2.18, 1.17], "at_300_k_w_per_m_k": 0.23, "at_high_temperature_w_per_m_k": 0.23}, "thermodynamics": {"method": "Our harmonic sums over the same r²SCAN+rVV10 modes of our DFT code, at constant volume.", "known_error": "They weren't checked against measurements. They leave out anharmonicity, expansion, the glass transition and the configurational entropy.", "heat_capacity_j_per_g_k": {"100 K": 0.177, "150 K": 0.198, "200 K": 0.207, "250 K": 0.212, "300 K": 0.215, "400 K": 0.217, "500 K": 0.219, "600 K": 0.219}, "vibrational_entropy_at_300_k_j_per_k_and_mole_of_atoms": 48.4, "zero_point_energy_mev_per_atom": 19.7}, "vibrations": {"method": "Our sums over the same harmonic r²SCAN+rVV10 modes and Allen–Feldman diffusivities of our DFT code, with the cells pooled. A participation ratio is 1 where all atoms share a mode's energy equally.", "known_error": "They weren't checked against measurements. In four cells of various glasses, VASP's wavenumbers agreed within about 5 cm⁻¹ (root mean square). So small a cell describes the lowest band poorly, and overstates a localised mode's participation ratio.", "columns": ["per cent of the modes", "their mean diffusivity in mm²/s", "per cent of the conductivity at 300 K", "their mean participation ratio at Γ", "per cent of the infrared intensity at Γ, by the Born charges of cells 1, 3, 4 and 5"], "by_wavenumber_per_cm": {"0 to 20": [4.2, 0.39, 15.5, 0.4, 1.5], "20 to 40": [12.6, 0.246, 29.1, 0.45, 5.2], "40 to 60": [15.5, 0.17, 24.7, 0.46, 8.3], "60 to 80": [15.4, 0.119, 17.1, 0.43, 10.3], "80 to 100": [10.9, 0.07, 7.1, 0.31, 14.1], "100 to 120": [4.8, 0.046, 2.0, 0.15, 10.8], "120 to 140": [6.9, 0.031, 1.9, 0.14, 9.3], "140 to 160": [6.7, 0.019, 1.1, 0.12, 5.4], "160 to 180": [6.0, 0.009, 0.5, 0.07, 3.8], "180 to 200": [2.9, 0.005, 0.1, 0.05, 3.9], "200 to 220": [4.5, 0.008, 0.3, 0.05, 8.3], "220 to 240": [4.7, 0.008, 0.3, 0.05, 8.2], "240 to 260": [2.1, 0.005, 0.1, 0.05, 5.7], "260 to 280": [2.1, 0.003, 0.0, 0.04, 3.9], "280 to 300": [0.7, 0.001, 0.0, 0.03, 1.4]}}, "dielectric_response": {"method": "Perturbation theory in r²SCAN+rVV10 by our DFT code, on one shifted k-point, with the ions' part from the harmonic modes at Γ. One soft mode can dominate that part in a cell, so these are medians over cells 1, 3, 4 and 5.", "known_error": "These weren't checked against measurements, and defect levels in a quenched cell's gap can inflate them. In 99 chalcogenide cells the electronic constant was a median 6% above that of a method in VASP, and the static one 9%. In cells 1, 3, 4 and 5, the program warned that the k-points may be too few for this response.", "electronic_dielectric_constant": 16.4, "static_dielectric_constant": 39.8, "mean_born_charges_e": {"Ge": 2.32, "Se": -1.73, "Te": -0.32}}, "notes_on_the_results": {"remarks": ["One melt gave no relaxation. The relaxation stalled."]}, "run_times": ["r²SCAN+rVV10 relaxation, perturbation theory with a field and Allen–Feldman sums in our DFT code, 5 runs (100 atoms): 3,157 to 3,590 s each on 16 vCPUs (AMD EPYC).", "r²SCAN+rVV10 relaxation, perturbation theory and Allen–Feldman sums in our DFT code (100 atoms): 3,353 s on 16 vCPUs (AMD EPYC)."]}